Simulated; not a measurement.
{"formula": "CsHIF", "space_group": "Cm", "property": "orbital make-up of the electronic states", "method": {"name": "r²SCAN+rVV10, with Löwdin's projections of the states", "program": "our DFT code", "known_error": "In our tests on 61 crystals, our DFT code and VASP agreed within 0.05 eV on a centre and 1 point on a share nine times in ten, but another choice of orbitals often changes a share by 10 to 60% of itself, and typically moves a centre by 0.1 eV, or by 0.3 for an early metal's d and 0.7 for a metal's p."}, "notes": ["Our DFT code projects the states on free atoms' orbitals, made orthogonal by Löwdin's method, and our own script averages over energy, so counts and shares are approximate.", "A shell's centre is the mean energy of the middle 80% of its filled states, over all its element's atoms, and its marks are the means around their 10% and 90% points. Its count includes its share of the bonds, so a formally empty shell has one too.", "Energies are from the valence-band top, and states are counted down to −12 eV, or −17 for Cs 5p. A shell may have gaps between its marks, so its centre is a mean and needn't be a level. Weight in a distant band can pull a mark far out, and the centre too.", "The shares of the highest filled and the lowest empty state are means over any states that are degenerate with them. Those within 0.3 eV can differ, since a flatter band nearby can outweigh that state.", "The empty d shell of Cs isn't projected on, so the other atoms' shares take in part of that weight.", "These states are calculated without spin–orbit coupling, which would split Cs 5p and I 5p.", "The remaining notes are on the crystal's structure and ground state.", "The gap of a halide in r²SCAN+rVV10 is typically 25 to 35% too narrow, by our tests.", "With spin–orbit coupling a gap in r²SCAN+rVV10 is usually too narrow, so it needn't be nearer the real one than the gap without."], "caution": "Some of these results are doubtful; see the notes after them.", "values": {"filled_shells": {"Cs 5p": {"electrons_per_atom": 6.0, "centre_eV": -6.76, "lower_mark_eV": -7.0, "upper_mark_eV": -6.3}, "H 1s": {"electrons_per_atom": 0.4, "centre_eV": -7.24, "lower_mark_eV": -10.4, "upper_mark_eV": -0.8}, "I 5p": {"electrons_per_atom": 5.7, "centre_eV": -0.44, "lower_mark_eV": -0.8, "upper_mark_eV": -0.2}, "F 2p": {"electrons_per_atom": 5.6, "centre_eV": -5.15, "lower_mark_eV": -8.1, "upper_mark_eV": -4.1}}, "shares_within_0.3_eV_of_the_valence_band_top_percent": {"I 5p": 97, "F 2p": 1, "the rest": 2}, "shares_within_0.3_eV_of_the_conduction_band_bottom_percent": {"H 1s": 4, "I 5p": 2, "F 2p": 1, "the rest": 93}, "shares_of_the_highest_filled_state_percent": {"I 5p": 98, "the rest": 2}, "shares_of_the_lowest_empty_state_percent": {"H 1s": 4, "F 2p": 1, "the rest": 95}}, "structure": {"cell": {"a": 8.419, "b": 5.62, "c": 5.076, "beta": 90.26}, "sites": [["Cs", "2a", 0, 0, 0], ["H", "2a", 0.4226, 0, 0.2653], ["I", "2a", 0.6445, 0, 0.5206], ["F", "2a", 0.3477, 0, 0.1202]], "relaxed_in": "r²SCAN+rVV10", "starting_structure": "a calculated one from the Alexandria database"}, "ground_state": {"method": "r²SCAN+rVV10", "program": "our DFT code", "energy_above_hull_meV_per_atom": 5, "magnetic_order": "none"}, "notes_on_the_results": {"notes": ["What a shell has below the lowest energy that is counted, as in the 2s bands of N, O and F, is left out, so its count can be short. That limit may run through a band here, so the marks and centres of H 1s may depend on it.", "The highest energy at which Cs 5p holds most of the states is −6.50 eV, and the next band begins 2.10 eV above that.", "The rest of the states lies in shells that aren't named, such as most elements' outer s, or in no orbital, as between the atoms. At the conduction-band bottom it is so large that the named shells are a poor description. Most metals' empty p shells aren't projected on, so their neighbours' counts and shares take in part of that weight."]}, "run_times": {"this_property": ["Our DFT code, r²SCAN+rVV10 single point with density of states (4 atoms, 180 k-points, 1,584-point k-mesh for the density of states): 18 s on 16 vCPUs (Intel Xeon)."]}}